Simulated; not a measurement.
{"series": "H going under NiSi(111)", "what_changes": "the coverage", "about": "These values are gathered from the members' own records, and the series may have further members that aren't given here. A pair of members is compared in the methods that have both. The methods disagree on it if two put it in opposite orders, each by more than any stated margin, and it's otherwise too close to tell if one is within that margin. Signs are counted likewise. A percentage is null where the mean size is within the margin. Agreement between methods doesn't show that they're right.", "quantities": [{"quantity": "the shallow state's energy over that on the face, in eV", "methods_and_checks": ["Plane-wave PAW DFT in VASP 6.6.1, with its usual datasets at 450 eV. rev-vdW-DF2 made the structures, from the proposals of the learned potential PET-MAD. RPBE, BEEF-vdW and r²SCAN+rVV10 are single points on those, with all lengths scaled to each one's own lattice. The face is an ideal one, in a small cell with no other defect, and energies are electronic unless they say otherwise. The shallow zone is the first 2 to 3 Å under the face, and the deep one the next as many. The values are for one atom going under, while any others stay on the face. Our check against measurements, mostly quoted ones, had only lone atoms in pure metals, with no halogen and only two on a lattice site. It added the interstitials' zero-point energies. For the deepest H's energy against the enthalpy of solution in the bulk, in 14 cases (H), rev-vdW-DF2 was off by a mean 0.11 eV (24% of their mean size), and by 21% in the changes between them, which met our mark. The first figure is 42% in RPBE, 52% in BEEF-vdW and 23% in r²SCAN+rVV10. For the face's state against the deepest, beside the enthalpy of segregation, in 15 cases (C, S, Si and H), rev-vdW-DF2 was off by a mean 0.29 eV (23% of their mean size), and by 56% in the changes between them, which missed our mark. The first figure is 25% in RPBE, 25% in BEEF-vdW and 30% in r²SCAN+rVV10. Those on a lattice site were off by 0.70 eV (50%) and 0.75 eV (79%), against measurements that we had marked beforehand as weak. For the barriers against measured ones, most of which are of diffusion in the bulk and were set beside the inner hop's, in 15 cases (C, H, N and O), rev-vdW-DF2 was off by a mean 0.24 eV (18% of their mean size), and by 34% in the changes between them, which missed our mark. The first figure is 17% in RPBE, 19% in BEEF-vdW and 19% in r²SCAN+rVV10."], "members": [{"member": "1.3 on each nm²", "note": "The top before the shallow state may be too high, as another route couldn't be settled in DFT. Its proposed saddle didn't converge.", "rev-vdW-DF2": 1.27, "RPBE": 1.31, "BEEF-vdW": 1.41, "r²SCAN+rVV10": 1.43}, {"member": "10.4 on each nm²", "note": "The state on the face isn't the lowest that was found. A structure with two guests bonded lies 0.07 eV lower, in rev-vdW-DF2 on the structures' mesh, and such structures weren't sought for themselves.", "rev-vdW-DF2": 0.52, "RPBE": 0.43, "BEEF-vdW": 0.45, "r²SCAN+rVV10": 0.51}], "agreement": {"margin": 0.05, "all methods": {"on_each_member's_sign": {"agree": 2, "disagree": 0}, "on_each_pair's_order": {"agree": 1, "disagree": 0}}, "RPBE against rev-vdW-DF2": {"on_each_member's_sign": {"agree": 2, "disagree": 0}, "on_each_pair's_order": {"agree": 1, "disagree": 0}, "mean_difference": -0.025, "mean_absolute_difference_as_percent_of_the_mean_size": 7.3, "mean_absolute_difference_in_changes_between_members_as_percent_of_their_mean_size": 17.3}, "BEEF-vdW against rev-vdW-DF2": {"on_each_member's_sign": {"agree": 2, "disagree": 0}, "on_each_pair's_order": {"agree": 1, "disagree": 0}, "mean_difference": 0.035, "mean_absolute_difference_as_percent_of_the_mean_size": 11.7, "mean_absolute_difference_in_changes_between_members_as_percent_of_their_mean_size": 28.0}, "r²SCAN+rVV10 against rev-vdW-DF2": {"on_each_member's_sign": {"agree": 2, "disagree": 0}, "on_each_pair's_order": {"agree": 1, "disagree": 0}, "mean_difference": 0.075, "mean_absolute_difference_as_percent_of_the_mean_size": 9.5, "mean_absolute_difference_in_changes_between_members_as_percent_of_their_mean_size": 22.7}}}, {"quantity": "the deep state's energy over that on the face, in eV", "methods_and_checks": ["Plane-wave PAW DFT in VASP 6.6.1, with its usual datasets at 450 eV. rev-vdW-DF2 made the structures, from the proposals of the learned potential PET-MAD. RPBE, BEEF-vdW and r²SCAN+rVV10 are single points on those, with all lengths scaled to each one's own lattice. The face is an ideal one, in a small cell with no other defect, and energies are electronic unless they say otherwise. The shallow zone is the first 2 to 3 Å under the face, and the deep one the next as many. The values are for one atom going under, while any others stay on the face. Our check against measurements, mostly quoted ones, had only lone atoms in pure metals, with no halogen and only two on a lattice site. It added the interstitials' zero-point energies. For the deepest H's energy against the enthalpy of solution in the bulk, in 14 cases (H), rev-vdW-DF2 was off by a mean 0.11 eV (24% of their mean size), and by 21% in the changes between them, which met our mark. The first figure is 42% in RPBE, 52% in BEEF-vdW and 23% in r²SCAN+rVV10. For the face's state against the deepest, beside the enthalpy of segregation, in 15 cases (C, S, Si and H), rev-vdW-DF2 was off by a mean 0.29 eV (23% of their mean size), and by 56% in the changes between them, which missed our mark. The first figure is 25% in RPBE, 25% in BEEF-vdW and 30% in r²SCAN+rVV10. Those on a lattice site were off by 0.70 eV (50%) and 0.75 eV (79%), against measurements that we had marked beforehand as weak. For the barriers against measured ones, most of which are of diffusion in the bulk and were set beside the inner hop's, in 15 cases (C, H, N and O), rev-vdW-DF2 was off by a mean 0.24 eV (18% of their mean size), and by 34% in the changes between them, which missed our mark. The first figure is 17% in RPBE, 19% in BEEF-vdW and 19% in r²SCAN+rVV10."], "members": [{"member": "1.3 on each nm²", "note": "The top before the shallow state may be too high, as another route couldn't be settled in DFT. Its proposed saddle didn't converge.", "rev-vdW-DF2": 1.48, "RPBE": 1.5, "BEEF-vdW": 1.61, "r²SCAN+rVV10": 1.61}, {"member": "10.4 on each nm²", "note": "The state on the face isn't the lowest that was found. A structure with two guests bonded lies 0.07 eV lower, in rev-vdW-DF2 on the structures' mesh, and such structures weren't sought for themselves.", "rev-vdW-DF2": 0.91, "RPBE": 0.91, "BEEF-vdW": 0.99, "r²SCAN+rVV10": 0.99}], "agreement": {"margin": 0.05, "all methods": {"on_each_member's_sign": {"agree": 2, "disagree": 0}, "on_each_pair's_order": {"agree": 1, "disagree": 0}}, "RPBE against rev-vdW-DF2": {"on_each_member's_sign": {"agree": 2, "disagree": 0}, "on_each_pair's_order": {"agree": 1, "disagree": 0}, "mean_difference": 0.01, "mean_absolute_difference_as_percent_of_the_mean_size": 0.8, "mean_absolute_difference_in_changes_between_members_as_percent_of_their_mean_size": 3.5}, "BEEF-vdW against rev-vdW-DF2": {"on_each_member's_sign": {"agree": 2, "disagree": 0}, "on_each_pair's_order": {"agree": 1, "disagree": 0}, "mean_difference": 0.105, "mean_absolute_difference_as_percent_of_the_mean_size": 8.8, "mean_absolute_difference_in_changes_between_members_as_percent_of_their_mean_size": 8.8}, "r²SCAN+rVV10 against rev-vdW-DF2": {"on_each_member's_sign": {"agree": 2, "disagree": 0}, "on_each_pair's_order": {"agree": 1, "disagree": 0}, "mean_difference": 0.105, "mean_absolute_difference_as_percent_of_the_mean_size": 8.8, "mean_absolute_difference_in_changes_between_members_as_percent_of_their_mean_size": 8.8}}}, {"quantity": "the barrier from the face to the shallow state, in eV", "methods_and_checks": ["Plane-wave PAW DFT in VASP 6.6.1, with its usual datasets at 450 eV. rev-vdW-DF2 made the structures, from the proposals of the learned potential PET-MAD. RPBE, BEEF-vdW and r²SCAN+rVV10 are single points on those, with all lengths scaled to each one's own lattice. The face is an ideal one, in a small cell with no other defect, and energies are electronic unless they say otherwise. The shallow zone is the first 2 to 3 Å under the face, and the deep one the next as many. The values are for one atom going under, while any others stay on the face. Our check against measurements, mostly quoted ones, had only lone atoms in pure metals, with no halogen and only two on a lattice site. It added the interstitials' zero-point energies. For the deepest H's energy against the enthalpy of solution in the bulk, in 14 cases (H), rev-vdW-DF2 was off by a mean 0.11 eV (24% of their mean size), and by 21% in the changes between them, which met our mark. The first figure is 42% in RPBE, 52% in BEEF-vdW and 23% in r²SCAN+rVV10. For the face's state against the deepest, beside the enthalpy of segregation, in 15 cases (C, S, Si and H), rev-vdW-DF2 was off by a mean 0.29 eV (23% of their mean size), and by 56% in the changes between them, which missed our mark. The first figure is 25% in RPBE, 25% in BEEF-vdW and 30% in r²SCAN+rVV10. Those on a lattice site were off by 0.70 eV (50%) and 0.75 eV (79%), against measurements that we had marked beforehand as weak. For the barriers against measured ones, most of which are of diffusion in the bulk and were set beside the inner hop's, in 15 cases (C, H, N and O), rev-vdW-DF2 was off by a mean 0.24 eV (18% of their mean size), and by 34% in the changes between them, which missed our mark. The first figure is 17% in RPBE, 19% in BEEF-vdW and 19% in r²SCAN+rVV10."], "members": [{"member": "1.3 on each nm²", "note": "The top before the shallow state may be too high, as another route couldn't be settled in DFT. Its proposed saddle didn't converge.", "rev-vdW-DF2": 1.28, "RPBE": 1.32, "BEEF-vdW": 1.41, "r²SCAN+rVV10": 1.44}, {"member": "10.4 on each nm²", "note": "The state on the face isn't the lowest that was found. A structure with two guests bonded lies 0.07 eV lower, in rev-vdW-DF2 on the structures' mesh, and such structures weren't sought for themselves.", "rev-vdW-DF2": 0.61, "RPBE": 0.52, "BEEF-vdW": 0.57, "r²SCAN+rVV10": 0.61}], "agreement": {"margin": 0.05, "all methods": {"on_each_member's_sign": {"agree": 2, "disagree": 0}, "on_each_pair's_order": {"agree": 1, "disagree": 0}}, "RPBE against rev-vdW-DF2": {"on_each_member's_sign": {"agree": 2, "disagree": 0}, "on_each_pair's_order": {"agree": 1, "disagree": 0}, "mean_difference": -0.025, "mean_absolute_difference_as_percent_of_the_mean_size": 6.9, "mean_absolute_difference_in_changes_between_members_as_percent_of_their_mean_size": 19.4}, "BEEF-vdW against rev-vdW-DF2": {"on_each_member's_sign": {"agree": 2, "disagree": 0}, "on_each_pair's_order": {"agree": 1, "disagree": 0}, "mean_difference": 0.045, "mean_absolute_difference_as_percent_of_the_mean_size": 9.0, "mean_absolute_difference_in_changes_between_members_as_percent_of_their_mean_size": 25.4}, "r²SCAN+rVV10 against rev-vdW-DF2": {"on_each_member's_sign": {"agree": 2, "disagree": 0}, "on_each_pair's_order": {"agree": 1, "disagree": 0}, "mean_difference": 0.08, "mean_absolute_difference_as_percent_of_the_mean_size": 8.5, "mean_absolute_difference_in_changes_between_members_as_percent_of_their_mean_size": 23.9}}}]}